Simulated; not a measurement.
{"formula": "Ti4Cu2O", "space_group": "Fd-3m", "property": "Raman spectrum", "method": {"name": "harmonic modes at Γ, from force constants by displacements in r²SCAN", "program": "The DFT code, with our own scripts for the modes and their symmetries", "known_error": "In our tests on 8 metals, half of 23 measured Raman lines were met within 2.1%, but three were 13 to 15% off."}, "notes": ["The lines' areas aren't calculated.", "Scattering by magnons is left out.", "The k-points can move a metal's low modes far: in our tests a denser mesh raised one by half in one metal, and made a large imaginary one real in another.", "The remaining notes are on the crystal's structure and ground state.", "r²SCAN can give a metal moments that are too large, or that the real one lacks, and can choose the wrong order."], "caution": "Some of these results are doubtful; see the notes after them.", "values": {"lines_allowed_by_symmetry": 9, "strongest_line_cm-1": null, "strongest_line_percent_of_area": null, "strongest_line_efficiency_1e-9_per_cm_per_sr": null, "total_efficiency_1e-9_per_cm_per_sr": null, "lines": [{"frequency_cm-1": 144, "symmetry": "T2g", "kinetic_energy_and_motion": "Cu 85%"}, {"frequency_cm-1": 172, "symmetry": "A1g", "kinetic_energy_and_motion": "Cu 87%"}, {"frequency_cm-1": 187, "symmetry": "Eg", "kinetic_energy_and_motion": "Cu 64%, Ti 36%"}, {"frequency_cm-1": 195, "symmetry": "T2g", "kinetic_energy_and_motion": "Cu 96%"}, {"frequency_cm-1": 202, "symmetry": "Eg", "kinetic_energy_and_motion": "Ti 64%, Cu 36%"}, {"frequency_cm-1": 217, "symmetry": "T2g", "kinetic_energy_and_motion": "Ti 90%"}, {"frequency_cm-1": 253, "symmetry": "A1g", "kinetic_energy_and_motion": "Ti 87%"}, {"frequency_cm-1": 275, "symmetry": "T2g", "kinetic_energy_and_motion": "Ti 92%"}, {"frequency_cm-1": 312, "symmetry": "T2g", "kinetic_energy_and_motion": "Ti 100%"}], "optical_modes_by_where_symmetry_allows_them": {"Raman": "2A1g + 2Eg + 5T2g", "infrared": "8T1u", "neither Raman nor infrared": "4A2u + 4Eu + 3T1g + 5T2u"}}, "structure": {"origin_choice": 2, "cell": {"a": 11.39}, "sites": [["Ti", "16c", 0, 0, 0], ["Ti", "48f", 0.4417, 0.125, 0.125], ["Cu", "32e", 0.2089, 0.2089, 0.2089], ["O", "16d", 0.5, 0.5, 0.5]], "relaxed_in": "r²SCAN", "starting_structure": "a measured one from the Crystallography Open Database"}, "ground_state": {"method": "r²SCAN", "program": "dft", "energy_above_hull_meV_per_atom": 0, "magnetic_order": "ferromagnetic", "kind_of_order_is_decided_in_this_method": false}, "notes_on_the_results": {"notes": ["In r²SCAN the crystal has no gap, so any laser would be in resonance.", "A separate calculation of its harmonic spectrum, by frozen waves, found no imaginary mode at its own wavevectors.", "The remaining notes are on the crystal's structure and ground state.", "The magnetic order is undecided, since the lowest states are too close to rank with confidence."]}, "run_times": {"this_property": ["r²SCAN finite-difference Γ-point phonons with their ground state (28 atoms, 6×6×6 k-mesh, spin-polarised): 33 min on 16 vCPUs (AMD EPYC)."]}}